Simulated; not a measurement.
{"molecule": "Mg(allyl)2", "what": "The cross section and rate for the ionisation of bis(allyl)magnesium by electrons, with its polarisability, in the gas", "formula": "C6H10Mg", "ligands": {"allyl": "allyl"}, "about": "Each species is calculated as one molecule in vacuum, in its lowest form found. Molecules are chosen to fill series, and some have never been made.", "series": ["The ions of M(allyl)2, in the gas", "The ions of MgX2, in the gas"], "method": {"structure": "The lowest form found of the neutral, a singlet, from starts that the learned potential OrbMol-v2 proposed. It was relaxed in ωB97X-D3(BJ), in PySCF.", "cross_section": "The binary-encounter-Bethe (BEB) model of Kim and Rudd (Phys. Rev. A 50, 3954), a formula with no fitted constant, on the binding and kinetic energies of Hartree–Fock orbitals from PySCF 2.15.1. Those are in def2-TZVP. The level with the largest share (99%) of the orbital that ωB97X-D3(BJ)'s ion lacks is moved to ωB97M-V's vertical ionisation energy, as is any that lies above that, and the others keep Hartree–Fock's energies, which are often too deep. The rates depend strongly on those levels, so they're rougher than the peak. It's the total over all the ions that a collision gives, but leaves out excitation followed by autoionisation. Orbitals of like energies are listed together. Atoms beyond Ne have that basis uncontracted, and SBKJC core potentials, after Huo and Kim (Chem. Phys. Lett. 319, 576). Ionisation from those cores is left out.", "on_G₀W₀'s_levels": "The same sum, on ωB97X-D3(BJ)'s orbitals in that basis, with their binding energies from PySCF's G₀W₀ (density-fitted, by analytic continuation), and with no level moved. Each estimates a band of the photoelectron spectrum, without spin–orbit coupling, though beyond about 20 eV a real band often breaks up into satellites. Levels that DFT puts deeper than 40 eV only keep DFT's energies, and are marked so. A level's make-up is Löwdin's, in the free atoms' orbitals.", "dipole_and_polarisability": "ωB97M-V without its VV10 term, in PySCF, with all electrons in x2c-TZVPPall and diffuse functions. The polarisability is the electronic part alone, from the dipole in small static fields."}, "checks_against_measurements": ["On 13 measured peak cross sections of main-group molecules (etchants, CO2 and halides of Si, Ga, Ge and Sn), BEB on Hartree–Fock's levels is off by a mean of 1.54 Å² (20.6%), and it misses the limits that were set beforehand (20% in values, 50% in their differences, and 85% of those with the right sign). Its mean signed error is -9.8%, and its largest is 3.71 Å². Its differences between related molecules are 38% off, and 10 of the 11 that are clearly not zero have the right sign. On those 13, BEB on G₀W₀'s levels is off by 22.7%, and misses the limits too. On 7 more (alcohols, oxides of nitrogen and C2H2), which are too few to judge, the two are off by 12.5% and 20.6%, or 16.1% and 19.5% with a rough value for SiMe4.", "The rates, and the cross sections away from the peak, aren't checked.", "On 240 measured photoelectron bands up to 20 eV, of 50 small closed-shell molecules with no metal (matched in order), G₀W₀ is off by a mean of 0.24 eV (1.6%) and at most 1.0 eV, which passes the limit of 3% that was set beforehand. On 58 measured first bands of closed shells, many with heavy atoms, G₀W₀ is off by a mean of 0.15 eV (1.3%) and at most 0.5 eV, which passes the limit of 3% that was set beforehand. Radicals' aren't checked.", "On 16 measured polarisabilities (of hydrides, halides, three metallocenes and OsO4), ωB97M-V is off by a mean of 0.31 Å³ (3.6%), which passes the limit of 6% that was set beforehand, as do its trends. It had no case like this one, so this counts as unchecked."], "vertical_ionisation_energy_eV": {"ωB97M-V": 7.72, "PBE0-D3(BJ)": 7.41, "r²SCAN-D4": 7.27, "B2GP-PLYP-D3(BJ)": 7.68, "CCSD(T)": 7.71}, "Hartree–Fock_orbitals_[binding_eV,kinetic_eV,electrons]": [[7.9, 26.3, 4, "moved to the ionisation energy"], [11.9, 27.0, 2], [13.0, 24.7, 2], [13.8, 27.8, 4], [14.3, 30.9, 4], [15.8, 31.4, 4], [17.5, 27.2, 4], [20.5, 31.6, 4], [24.7, 37.4, 4], [29.3, 38.7, 4], [305.4, 435.9, 12]], "BEB_cross_section_Å²": {"8 eV": 0.148, "10 eV": 1.28, "12 eV": 2.3, "15 eV": 4.15, "20 eV": 7.89, "30 eV": 13.2, "50 eV": 17.4, "70 eV": 18.0, "100 eV": 17.1, "200 eV": 13.2, "500 eV": 7.59, "1000 eV": 4.56}, "its_peak": {"eV": 68, "Å²": 18.0}, "BEB_rate_coefficient_for_Maxwellian_electrons_m³_per_s": {"kT = 2 eV": {"value": 1.3e-15, "with_the_methods'_highest_and_lowest_ionisation_energies": [1.3e-15, 1.8e-15]}, "kT = 3 eV": {"value": 7e-15, "with_the_methods'_highest_and_lowest_ionisation_energies": [7e-15, 8.6e-15]}, "kT = 5 eV": {"value": 3.3e-14, "with_the_methods'_highest_and_lowest_ionisation_energies": [3.3e-14, 3.8e-14]}, "kT = 10 eV": {"value": 1.4e-13, "with_the_methods'_highest_and_lowest_ionisation_energies": [1.4e-13, 1.5e-13]}}, "on_G₀W₀'s_levels": {"G₀W₀_levels_[binding_eV,kinetic_eV,electrons,make-up]": [[7.8, 27.6, 4, "95% C 2p"], [11.3, 28.9, 2, "87% C 2p"], [12.3, 28.2, 2, "67% C 2p, 26% H 1s"], [13.0, 28.8, 6, "67% C 2p, 29% H 1s"], [13.3, 32.0, 2, "66% C 2p, 32% H 1s"], [14.6, 31.5, 4, "70% C 2p, 25% H 1s"], [16.1, 27.7, 4, "64% C 2p, 28% H 1s"], [18.5, 32.0, 4, "38% C 2p, 34% H 1s"], [21.4, 38.3, 4, "48% C 2s, 26% C 2p"], [25.1, 39.3, 4, "68% C 2s"], [279.4, 435.5, 12, "99% C 1s", "DFT's"]], "BEB_cross_section_Å²": {"8 eV": 0.0835, "10 eV": 1.15, "12 eV": 2.18, "15 eV": 4.46, "20 eV": 8.78, "30 eV": 14.8, "50 eV": 19.1, "70 eV": 19.6, "100 eV": 18.7, "200 eV": 14.3, "500 eV": 8.2, "1000 eV": 4.92}, "its_peak": {"eV": 66, "Å²": 19.7}, "BEB_rate_coefficient_for_Maxwellian_electrons_m³_per_s": {"kT = 2 eV": 1.3e-15, "kT = 3 eV": 7.1e-15, "kT = 5 eV": 3.6e-14, "kT = 10 eV": 1.6e-13}, "agreement": "Its first level, at 7.82 eV, is 1% above ωB97M-V's vertical ionisation energy. Its peak is 9% above that on Hartree–Fock's levels, and its rate at kT = 3 eV is 2% above theirs."}, "in_ωB97M-V": {"dipole_moment_D": 0.63, "mean_polarisability_Å³": 15.5}, "atoms_in_ωB97X-D3(BJ)_Å": "Mg 0.000 0.000 0.000; C -1.133 2.064 -0.260; C -1.977 0.982 -0.431; C -1.738 -0.137 -1.295; H -1.346 2.840 0.477; H -0.385 2.306 -1.032; H -2.781 0.867 0.312; H -2.506 -0.912 -1.355; H -1.243 0.085 -2.254; C 0.532 -1.150 2.000; C 1.597 -0.402 1.532; C 2.120 -0.435 0.197; H 0.140 -1.011 3.009; H 0.235 -2.073 1.476; H 1.922 0.436 2.167; H 2.128 -1.419 -0.299; H 2.987 0.190 -0.031", "run_times": ["ωB97X-D3(BJ) relaxations of a neutral species, with its vibrations, and its single points in four functionals and with spin–orbit coupling, and its ions at that structure, its Hartree–Fock orbitals and its dipole in small fields, in PySCF (17 atoms): 360 s on 8 vCPUs (AMD EPYC).", "ωB97X-D3(BJ) single points of a neutral and its cation, with the neutral's Hartree–Fock orbitals and G0W0 levels, in PySCF (17 atoms): 248 s on 8 vCPUs (AMD EPYC)."]}